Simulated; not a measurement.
{"formula": "Ba3As14", "space_group": "P2_1/c", "property": "self-trapping of a carrier as a small polaron", "of": {"carrier": "electron"}, "method": {"name": "r²SCAN+rVV10 supercell at one k-point, searched from several distortions in PBEsol, with the carrier's self-interaction avoided by taking its energy from an orbital of the distorted, neutral cell and its forces from a run with a twentieth of it", "program": "VASP 6.6.1, with our DFT code for the permittivities", "known_error": "In 34 cases in oxides and halides, of which only three were free holes, it agreed with measurement on whether a carrier traps itself."}, "notes": ["A starting distortion around a single atom was calculated for Ba, and for no other element.", "Only a few of the crystal's bonds and sites were distorted, so a trap elsewhere isn't ruled out.", "The remaining notes are on the crystal's structure and ground state.", "The gap in r²SCAN+rVV10 is typically 20 to 30% too narrow, by our tests."], "values": {"trapping_energy_eV": 0.0}, "structure": {"cell": {"a": 6.866, "b": 13.671, "c": 12.18, "beta": 124.09}, "sites": [["Ba", "2a", 0, 0, 0], ["Ba", "4e", 0.1816, 0.1565, 0.3742], ["As", "4e", 0.0409, 0.1437, 0.639], ["As", "4e", 0.2587, 0.2213, 0.1322], ["As", "4e", 0.2932, 0.5031, 0.1855], ["As", "4e", 0.3155, 0.079, 0.8724], ["As", "4e", 0.3438, 0.7183, 0.7202], ["As", "4e", 0.3539, 0.686, 0.5265], ["As", "4e", 0.3899, 0.5595, 0.8238]], "relaxed_in": "r²SCAN+rVV10", "starting_structure": "a measured one from the Crystallography Open Database"}, "ground_state": {"method": "r²SCAN+rVV10", "program": "our DFT code", "energy_above_hull_meV_per_atom": 0, "magnetic_order": "none"}, "notes_on_the_results": {"notes": ["The supercell has 68 atoms, and its images lie 12.2 Å apart. In that cell, at one mean-value k-point, away from Γ, VASP relaxed three starting distortions with PBEsol, in which none bound the electron, and then the likeliest of them with r²SCAN+rVV10. In r²SCAN+rVV10, at that k-point, the undistorted cell's lowest empty orbital is 82% on As and 18% on Ba, counting only what lies within spheres about the atoms, which would miss much of it if it is s-like.", "No self-trapped electron was found. From the likeliest starting structure it spread too far to count as localised in both functionals, even when the forces that it exerts on the atoms were artificially increased. So the trapping energy is given as 0. A large polaron, wider than the cell, isn't ruled out."]}, "run_times": {"this_property": ["Our DFT code, r²SCAN single point (34 atoms, 12 k-points): 34 s on 4 vCPUs (AMD EPYC).", "Our DFT code, r²SCAN single point (34 atoms, 54 k-points): 30 s on 16 vCPUs (AMD EPYC).", "Our DFT code, r²SCAN single point with band energies, 3 runs (34 atoms, 12 k-points): from 56 s (bands at 49 k-points) to 66 s (bands at 55 k-points) on 16 vCPUs (AMD EPYC), summing to 3.1 min.", "Our DFT code, r²SCAN DFPT Γ-point phonons, permittivity and Born charges with their ground state (34 atoms, 36 k-points, 60-point k-mesh for the density and further k-points of its own for the field's response): 13 min on 16 vCPUs (AMD EPYC).", "pydefect, finite-size charge corrections: 3 s on 4 vCPUs (AMD EPYC)."]}}